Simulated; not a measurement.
{"formula": "LaAc3N4", "space_group": "Cmmm", "property": "electric field gradients and quadrupole couplings", "method": {"name": "r²SCAN", "program": "dft", "known_error": "In our tests on 74 crystals, 83 quadrupole couplings of various elements lay typically 10% from the measured ones, and within 25% four times in five, though small ones can be far off."}, "notes": ["The gradients are for atoms at rest. Vzz is the tensor's principal value of largest size. A coupling is the size of eQVzz/h, for the isotope's tabulated quadrupole moment Q (Stone, IAEA, INDC(NDS)-0833, 2021). A site's number counts its element's sites in the structure's order.", "We haven't compared a gradient at Ac1 and Ac2 with measurement, so the known error doesn't cover it.", "The values leave out spin–orbit coupling."], "caution": "Some of these results are doubtful; see the notes after them.", "values": {"sites": {"La": {"Vzz_1e21_V_per_m2": 1.6, "asymmetry": 0.34, "isotope": "139La", "quadrupole_coupling_size_MHz": 7.97, "highest_NQR_line_MHz": 1.69}, "Ac1": {"Vzz_1e21_V_per_m2": -4.18, "asymmetry": 0.52}, "Ac2": {"Vzz_1e21_V_per_m2": -6.14, "asymmetry": 0.9}, "N1": {"Vzz_1e21_V_per_m2": -0.55, "asymmetry": 0.01, "Vzz_axis": "along b (towards a neighbouring Ac)", "isotope": "14N", "quadrupole_coupling_size_MHz": 0.274, "highest_NQR_line_MHz": 0.206}, "N2": {"Vzz_1e21_V_per_m2": 0.54, "asymmetry": 0.03, "Vzz_axis": "along b (along its bonds to Ac and La)", "isotope": "14N", "quadrupole_coupling_size_MHz": 0.268, "highest_NQR_line_MHz": 0.203}}}, "structure": {"cell": {"a": 7.75, "b": 10.954, "c": 3.874}, "sites": [["La", "2a", 0, 0, 0], ["Ac", "2b", 0.5, 0, 0], ["Ac", "4f", 0.25, 0.25, 0.5], ["N", "4h", 0.2448, 0, 0.5], ["N", "4i", 0, 0.2467, 0]], "relaxed_in": "r²SCAN", "starting_structure": "a calculated one from the Alexandria database"}, "ground_state": {"method": "r²SCAN", "program": "dft", "energy_above_hull_meV_per_atom": 19, "magnetic_order": "none"}, "notes_on_the_results": {"notes": ["By Löwdin's projections, N1's p orbital along the axis of Vzz holds 1.38 electrons, and the two across it 1.36 each on average; N2's p orbital along the axis of Vzz holds 1.35 electrons, and the two across it 1.37 each on average. These counts move charge from anions to cations, so they compare only between sites with like neighbours, and to about 0.03 electron. In our tests an imbalance of under 0.2 electron followed the gradient poorly.", "At La, Ac1 and Ac2, a coarser mesh of k-points may change the gradient by up to a quarter, or by 0.04 × 10²¹ V/m² where it is small.", "Where the asymmetry is near 1, Vzz's sign and axis say little.", "The remaining notes are on the crystal's structure and ground state.", "The ground state's bands, in r²SCAN, touch or overlap only slightly, and that functional can close a real gap.", "Spin–orbit coupling takes the ground state's density of states at the Fermi level from 0.03 to 0.07 per eV per atom."]}, "run_times": {"this_property": ["r²SCAN single point with electric field gradients, 2 runs (8 atoms): 15 s (1,152 k-points) and 31 s (2,448 k-points) on 16 vCPUs (Intel Xeon).", "r²SCAN single point (8 atoms, 600 k-points): 35 s on 4 vCPUs (Intel Xeon).", "Together these used 15 vCPU-minutes."]}}